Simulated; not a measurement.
{"formula": "Ba2NiAuAs2", "space_group": "P-6m2", "property": "plasma frequency and Fermi velocity", "method": {"name": "r²SCAN+rVV10", "program": "The DFT code and BoltzTraP2 26.3.1", "known_error": "In our tests on 28 metals, its plasma frequencies missed the measured ones by 13% in the median and were mostly too high, most of all in the magnets Fe and FeSn, at 1.7 and 2.6 times the measured."}, "notes": ["BoltzTraP2 interpolated the bands from 728 irreducible k-points. The sums over the Fermi surface are at 300 K, without spin–orbit coupling. The plasma frequency is Drude's, unscreened. All electrons are taken to have one mean free path λ, which isn't calculated. Correlations that make electrons heavier are left out."], "structure": {"cell": {"a": 4.342, "c": 9.388}, "sites": [["Ba", "2g", 0, 0, 0.2383], ["Ni", "1c", "1/3", "2/3", 0], ["Au", "1f", "2/3", "1/3", 0.5], ["As", "1d", "1/3", "2/3", 0.5], ["As", "1e", "2/3", "1/3", 0]], "relaxed_in": "r²SCAN+rVV10", "starting_structure": "a calculated one from the Open Quantum Materials Database"}, "values": {"plasma_frequency_eV": 3.04, "rms_fermi_velocity_1e5_m_per_s": 5.12, "resistivity_times_mean_free_path_1e-16_ohm_m2": 31.3, "lowest_plasma_frequency_eV": 0.21, "highest_plasma_frequency_eV": 3.72, "resistivity_times_mean_free_path_along_best_axis_1e-16_ohm_m2": 21.0, "resistivity_times_mean_free_path_along_worst_axis_1e-16_ohm_m2": null}, "ground_state": {"method": "r²SCAN+rVV10", "program": "dft", "energy_above_hull_meV_per_atom": 79, "magnetic_order": "none"}, "notes_on_the_results": {"notes": ["The plasma frequency is 3.72 eV in the ab plane and 0.21 along c, with a root mean square of 3.04. On their own k-mesh, these sums have 0.34 states per eV and atom at the Fermi level.", "The resistivity times λ is 21.0 × 10⁻¹⁶ Ω m² in the ab plane and 1800 along c, with a harmonic mean of 31.3. A product of over 999 isn't given as a value, since it is only rough, and the k-mesh's noise can make it far too low."]}, "run_times": {"this_property": ["r²SCAN+rVV10 single point with band energies, 2 runs (6 atoms, 405 k-points): 20 s (bands at 48 k-points) and 27 s (bands at 108 k-points) on 4 vCPUs (AMD EPYC).", "r²SCAN+rVV10 single point with band energies, 5 runs (6 atoms, 405 k-points): from 10 s (bands at 320 k-points) to 17 s (bands at 728 k-points) on 16 vCPUs (AMD EPYC), summing to 68 s.", "BoltzTraP2, band interpolation and Boltzmann transport, 4 runs (6 atoms): from 5 s (4 bands, 48 irreducible k-points) to 8 s (5 bands, 728 irreducible k-points) on 4 vCPUs (AMD EPYC), summing to 24 s.", "Together these used 23 vCPU-minutes."]}}